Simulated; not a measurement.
{"film": "amorphous In₂O₃", "defect": "one H in an oxygen vacancy", "series": "Single H atoms in oxygen vacancies in amorphous In₂O₃, from site to site", "method": "Plane-wave PAW DFT in our DFT code, at the one k-point (¼, ¼, ¼) and at the film's own fixed lattice. r²SCAN found the structures, with the middle of a smooth cutoff at 330 eV in the searches and then at 540 eV. HSE06, DD-PBE0 and HISS are single points at those structures, at 510 eV. DD-PBE0 has 1/ε∞ = 0.243 of exact exchange, by the film's calculated ε∞, and HISS is a double range-separated hybrid. An even number of electrons was relaxed without spin, and then tested for a lower magnetic state in r²SCAN, but in the hybrids only at saddles with a narrow gap. \"HSE06, relaxed\" is no single point, but has each structure converged again in HSE06. At each charge DFT relaxed starting structures about the site, and for a full shell that stayed there a learned potential proposed more. The lowest form at the site was taken, which needn't be the lowest in the cell. Where hops were searched, it then settled, step by step, into any lower minimum that it reaches with its electrons kept, either over less than 0.2 eV or, if that minimum is no hop away, by a way no higher than its lowest hop. Values are for the settled form unless they say otherwise. Only forms with the H on metal were searched, and a hydroxyl beside trapped electrons may lie lower. Further electrons count as the defect's if a metal within 4.2 Å of the H has a good share of them, so their trap may be a new bond beside it. Some starts at −1 moved metals or an O by 1 to 3 Å to make room for one, and how fast such a form arises is unknown. The learned potential followed up only the first round of those starts, and only where that gave a new or lower form. A formation energy has the Fermi level at the conduction edge, counts O from ½O₂ and H from ½H₂ at rest, and has Kumagai and Oba's correction for a charge's images. A level (q/q′) is the Fermi level at which those charges tie. Levels are counted from the same method's conduction edge in the perfect cell, with its atoms at rest, so a negative one is in the gap and a positive one in the band. That edge is at Γ, from a 2×2×2 mesh. Electrons that spread over more than a quarter of the atoms are the band's, and give no value. Atoms' shares and charges, lengths and harmonic wavenumbers are r²SCAN's. A free energy adds the ideal gas and three modes for each atom that comes or goes, and no other change in the film's vibrations or edges. To see whether the glass itself had relaxed, each full shell's form was undone, with any missing O put back in the best of up to 25 holes. A form one hop away wasn't, and may include such a gain. It's the end of one of the lowest few hops, and others may end lower. In, Ga and Zn count as bonded to O within 2.65, 2.35 and 2.5 Å, and to H within 2.45, 2.2 and 2.25. A bond to O is broken or made if it passes that by 0.15 Å on both sides. Coordinates are in Å from the O, the vacant site, the H or the middle of two H.", "film's_making": "The film is modelled by 7 cubic, periodic and stoichiometric cells of 180 atoms, with no surface and no hydrogen of their own. A learned potential cooled each from a melt, at 30 K/ps from 1,900 to 700 K, at no pressure. Most compositions were cooled more slowly, but those like this one then tend to crystallise. 5 more of this film's cells were dropped for beginning to crystallise. r²SCAN relaxed the cells to zero pressure, though a cube keeps a shear stress of about 1 GPa, and aged them: it put a vacancy (neutral, and +2) or a proton at each O, or a hydride beside each metal atom, relaxed, undid that and relaxed again, and kept any form that was over 0.04 eV lower with no O–O or metal–metal bond. A wider search can still find lower ones. A sputtered or ALD film isn't made so, and its structure may differ.", "known_errors": "At 34 sites r²SCAN's search was repeated with twice the effort and another seed. Of their 60 forms, 49 kept their energy within 0.05 eV. Seven came out lower, by up to 0.4 eV (about 30% of r²SCAN's gap), and four higher, by up to 0.75. Forms in five compositions were relaxed again in cells eight times as large, in r²SCAN at the lower cutoff and with no new search. Some bare vacancies then gave their electrons to the band, and fell by 0.4 to 1.5 eV (30% of r²SCAN's gap or more), so the small cell can hold forms that a film wouldn't. They were all three neutral ones whose filled level lay within 0.3 eV of the conduction edge, three of 13 from there to 0.7, and seven of nine at +1 within 0.6, but none of 13 deeper forms. With electrons kept at the defect, 39 levels moved by 0.05 eV (root mean square; 4% of that gap), and 81 formation energies by 0.06, but 20 others, in which more than five atoms move over 0.5 Å, by 0.18 (15%). At the same structures, 16 r²SCAN levels differed in VASP by 0.04 eV, and 40 formation energies by 0.07 (root mean squares; 3 and 5% of the gap). From each method's conduction edge, 29 levels lay on average 0.57 eV higher in r²SCAN than in the RPA with G₀W₀'s edge, and 0.40 higher in HSE06 (19 and 14% of G₀W₀'s gap). DD-PBE0's and HISS's differed from the RPA's by 2 and 5% of it (root mean squares), though their gaps are 17% wider. Those tests were made before starts that rearrange the film were added at −1. With about twice the starts, that form's energy then stayed within 0.05 eV at 11 of 16 sites, fell at two, by up to 0.7 eV (about half of r²SCAN's gap), and rose at three, by up to 0.5. In cells eight times as large, 20 forms with two electrons trapped beside one H were relaxed again too. Five of the nine whose filled level lay over r²SCAN's conduction edge or within 0.3 eV of it gave them to the band, but none of 11 deeper ones. With their electrons kept, their levels moved by 0.05 eV (root mean square; 3% of r²SCAN's gap). ", "lab_check": "We found no measured thermodynamic level or formation energy of this defect in an amorphous film, so those and their trends with composition are unchecked. In crystalline ZnO, r²SCAN makes H on an O site a shallow donor, as is observed. Five of hydrogen's harmonic wavenumbers in crystalline ZnO and In₂O₃ were 5.3% from measured ones in r²SCAN (root mean square, with the stretches' anharmonicity taken out), which just misses our bar of 5%. This defect's two were 8% low and 5% high. HSE06's gap of amorphous InGaZnO₄ is 21% under measured ones, and DD-PBE0's and HISS's are 8 to 9% over.", "cell": {"atoms": "In72 O108", "side_Å": 13.43, "film's_density_g/cm³": 6.77}, "site": "cell 5, site 174 (In3), an O that was chosen at random, apart from its cell's others", "that_O_in_the_perfect_film": {"its_metals_(and_how_many_O_each_has)": "In at 2.09 Å (5 O), In at 2.14 Å (6 O), In at 2.17 Å (6 O)", "Bader_charge_e": -1.28, "electron's_potential_energy_over_the_mean_at_O_eV": 0.28, "atoms_within_3.5_Å_xyz": "O 0.00 0.00 0.00; In 0.58 -1.92 0.58; In -1.13 0.24 -1.80; In 1.73 1.29 -0.24; O 0.36 1.97 -1.77; O -1.77 1.61 1.58; O -0.68 -2.65 -1.15; O 0.65 -1.23 2.69; O 2.11 -2.15 -0.84; O 3.00 0.05 1.01; In -0.97 3.01 0.12; In -0.78 0.59 3.03; O 1.03 3.01 0.84; O 0.27 -0.54 -3.28; O -3.07 -0.61 -1.30; O -2.50 2.12 -1.05; In -3.34 0.71 0.48"}, "cell's_gap_eV": {"r²SCAN": 1.09, "HSE06": 1.99, "DD-PBE0": 2.61, "HISS": 2.88, "HSE06, relaxed": 2.06}, "calculated_static_permittivity_in_the_correction": 15.9, "charges": [{"charge": "+1", "starting_structures": "28", "hydrogen_is": "H on metal", "hydrogen": [{"nearest_O_Å": 2.476, "its_metals": "In at 1.88 Å (4 O), In at 1.95 Å (5 O)", "Bader_charge_e": -0.45}], "from_the_chosen_site_Å": 0.62, "film's_change": {"furthest_move": "O by 0.69 Å", "move_over_0.5_Å": "2 O", "bonds_broken": "1 In–O", "bonds_made": "1 In–O"}, "atoms_within_3.5_Å_xyz": "H 0.00 0.00 0.00; In 0.20 -1.84 0.35; In 1.29 1.38 -0.48; O -1.98 1.20 0.88; O -0.34 1.79 -1.88; O 2.55 0.08 0.75; O -1.19 -2.06 -1.34; In -1.70 0.05 -2.15; O 0.20 -1.26 2.43; O 1.64 -2.13 -1.15; In -1.34 0.67 2.73; O 0.52 3.11 0.51; O 2.30 0.60 -2.26; In -1.52 3.01 -0.24; In 1.89 -0.03 2.87", "H's_wavenumbers_cm⁻¹": [1441, 909, 632], "formation_energy_eV": {"r²SCAN": 2.23, "HSE06": 2.17, "DD-PBE0": 2.45, "HISS": 2.81, "HSE06, relaxed": 2.23}, "of_which_the_images'_correction_in_r²SCAN_eV": 0.07, "to_add_for_a_free_energy_eV": {"for its O, against 0.2 bar of O₂": {"100 °C": -0.38}, "for its H, against 0.05 bar of H₂": {"100 °C": 0.3}, "note": "Those two gases can't be in equilibrium together. In H₂, water sets a far lower potential for O, which wasn't calculated."}}, {"charge": "0", "starting_structures": "2, of which 2 gave electrons to the conduction band", "no_form": "r²SCAN found none here, and the hybrids weren't tried."}, {"charge": "−1", "starting_structures": "87, of which 77 gave electrons to the conduction band, 1 went to another place or bonding and 1 trapped their charge elsewhere in the film", "hydrogen_is": "H on metal", "hydrogen": [{"nearest_O_Å": 2.396, "its_metals": "In at 1.81 Å (4 O), In at 2.30 Å (5 O), In at 2.42 Å (3 O)", "Bader_charge_e": -0.44}], "trapped_electrons": {"of_the_highest_filled_level": "In with 3 O has 27% (and gains 0.83 e), In with 4 O has 6% (and gains 0.16 e), In with 5 O has 5% (and gains 0.16 e)", "closest_of_those_metals": "In–In at 3.20 Å, against 3.62 in the perfect film"}, "from_the_chosen_site_Å": 0.39, "film's_change": {"furthest_move": "O by 1.90 Å", "move_over_0.5_Å": "1 O", "bonds_broken": "4 In–O", "bonds_made": "3 In–O"}, "atoms_within_3.5_Å_xyz": "H 0.00 0.00 0.00; In -1.10 -0.31 -1.40; In 1.89 1.30 0.18; O 0.50 1.96 -1.28; In 0.65 -2.03 1.16; O -1.49 1.26 1.69; O -0.67 -2.45 -0.70; O 0.37 -0.68 -2.93; In -0.89 2.88 0.39; O 2.12 -2.15 -0.39; O 2.92 0.47 -1.57; O -2.54 2.08 -0.66; O -3.12 -0.77 -0.95; O 1.08 2.91 1.30; O 3.08 0.03 1.45; In -3.29 0.63 0.83", "H's_wavenumbers_cm⁻¹": [1344, 870, 556], "trapped_electrons'_Kohn–Sham_level_eV": {"r²SCAN": 0.24, "HSE06": -0.15, "DD-PBE0": -0.74, "HISS": -0.56, "HSE06, relaxed": -0.3}, "formation_energy_eV": {"r²SCAN": 5.13, "HSE06": 4.75, "DD-PBE0": 4.49, "HISS": 4.76, "HSE06, relaxed": 4.71}, "of_which_the_images'_correction_in_r²SCAN_eV": 0.07, "to_add_for_a_free_energy_eV": {"for its O, against 0.2 bar of O₂": {"100 °C": -0.38}, "for its H, against 0.05 bar of H₂": {"100 °C": 0.29}, "note": "Those two gases can't be in equilibrium together. In H₂, water sets a far lower potential for O, which wasn't calculated."}}], "level_(+1/−1)_from_the_conduction_edge_eV": {"r²SCAN": 1.45, "HSE06": 1.29, "DD-PBE0": 1.02, "HISS": 0.97, "HSE06, relaxed": 1.24}, "stable_charge_at_the_conduction_edge,_before_any_hop": {"r²SCAN": "+1", "HSE06": "+1", "DD-PBE0": "+1", "HISS": "+1", "HSE06, relaxed": "+1"}, "those_methods_agree_on_it": true, "formation_energy_of_this_site's_vacancy_with_no_H,_before_any_settling_elsewhere,_by_charge_eV": {"+2": {"r²SCAN": 1.22, "HSE06": 1.17, "DD-PBE0": 1.74, "HISS": 2.16, "HSE06, relaxed": 1.3}}, "energy_of_filling_it_from_H₂,_for_each_H,_with_electrons_at_the_conduction_edge_eV": {"from charge +2 to +1": {"r²SCAN": 1.01, "HSE06": 1.0, "DD-PBE0": 0.71, "HISS": 0.65, "HSE06, relaxed": 0.93}}, "notes": ["At charge −1, in r²SCAN, HSE06 and relaxed HSE06, the highest filled level lies over the conduction edge or within 0.3 eV of it, so in a larger cell the band may take its electrons."], "note_on_the_runs": "A run of rough relaxations has up to four, with the time of all and the steps of the longest.", "run_times": ["rough r²SCAN relaxations of a search, in our DFT code, 14 runs (180 atoms): 38 to 603 s each on 8 vCPUs (AMD EPYC).", "relaxations with a learned potential, and not DFT (180 atoms): 8 s on one shared H100.", "rough r²SCAN relaxations of a search, in our DFT code, 37 runs (180 atoms): 107 to 2,626 s each on 4 vCPUs (AMD EPYC, AMD EPYC 9755, Intel Xeon).", "r²SCAN relaxation and single point, in our DFT code, 2 runs (180 atoms): 260 to 349 s each on 8 vCPUs (AMD EPYC, AMD EPYC 9755).", "single points in HSE06, DD-PBE0, HISS, with the search for lower states, in our DFT code, 2 runs (180 atoms): 36 to 48 s each on one H200.", "HSE06 relaxation and single point, in our DFT code, 2 runs (180 atoms): 24 to 27 s each on one H200.", "r²SCAN force constants by finite differences, in our DFT code, 3 runs (180 atoms): 196 to 316 s each on 8 vCPUs (AMD EPYC).", "single points in HSE06, DD-PBE0, HISS, with the search for lower states, in our DFT code (180 atoms): 68 s on one H100.", "HSE06 relaxation and single point, in our DFT code (180 atoms): 26 s on one H100.", "the molecule O₂ in each method, in our DFT code (2 atoms): 53 s on one H200.", "the molecule H₂ in each method, in our DFT code (2 atoms): 69 s on one H200.", "r²SCAN relaxation and single point, in our DFT code (180 atoms): 15 s on one H200.", "single points in r²SCAN, HSE06, DD-PBE0, HISS, with the search for lower states, in our DFT code (180 atoms): 147 s on one H200.", "single points in HSE06, with the search for lower states, in our DFT code (180 atoms): 46 s on one H200."]}